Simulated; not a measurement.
{"formula": "LiCu5F12", "space_group": "Cmmm", "property": "band gap", "method": {"name": "HSE06, without phonons or spin–orbit coupling", "program": "dft", "known_error": "In our tests HSE06 and r²SCAN disagreed on which magnets are half-metals, as on Co₂MnSi and Co₂FeSi, and we have no test of one spin's gap against measurement."}, "notes": ["HSE06 exaggerates a metal's splitting of the spins, and can make a half-metal of one that really has no such gap, or no moments.", "The calculation keeps the crystal's symmetry, so it could miss a gap that needs orbitals or charges to order, or atoms to pair.", "The remaining notes are on the crystal's structure and ground state.", "Without a U, r²SCAN can turn an insulating oxide or halide with moments into a metal.", "r²SCAN can give a metal moments that are too large, or that the real one lacks, and can choose the wrong order."], "caution": "The crystal's structure or ground state is in some doubt; see the notes after the results.", "values": {"band_gap_eV": 0.0, "gap_of_one_spin_eV": 7.12}, "structure": {"cell": {"a": 6.709, "b": 6.803, "c": 8.804}, "sites": [["Li", "2a", 0, 0, 0], ["Cu", "2c", 0.5, 0, 0.5], ["Cu", "4k", 0, 0, 0.3284], ["Cu", "4l", 0, 0.5, 0.1639], ["F", "4h", 0.1857, 0, 0.5], ["F", "4i", 0, 0.3136, 0], ["F", "8n", 0, 0.3134, 0.3336], ["F", "8o", 0.1932, 0, 0.173]], "relaxed_in": "r²SCAN", "starting_structure": "a calculated one from the Materials Project"}, "ground_state": {"method": "r²SCAN", "program": "dft", "energy_above_hull_meV_per_atom": 17, "band_gap_eV": 0.0, "magnetic_order": "ferromagnetic", "kind_of_order_is_decided_in_this_method": false}, "notes_on_the_results": {"notes": ["It is a half-metal in HSE06: the majority spin has a gap of 7.12 eV, with the Fermi level about 1.2 eV above the gap's lower edge.", "In r²SCAN it is a half-metal too.", "The remaining notes are on the crystal's structure and ground state.", "Started from a learned potential's guess instead, DFT relaxes the crystal into another form, with space group P-1 and 10.91 Å³ per atom, which is 4 meV per atom lower.", "The magnetic order is undecided, since the lowest states are too close to rank with confidence."]}, "run_times": {"this_property": ["HSE06 single point with band energies, 2 runs (18 atoms, 72 k-points, bands at 7 k-points, spin-polarised): 1.8 min each on 16 vCPUs (Intel Xeon).", "PBEsol+U single point, 2 runs (18 atoms, 16 k-points, spin-polarised): 10 s each on 4 vCPUs (Intel Xeon).", "PBEsol+U search for the lowest filling of the orbitals (18 atoms, 16 k-points, spin-polarised, light settings): 42 s on 4 vCPUs (Intel Xeon).", "Together these used 61 vCPU-minutes."]}}